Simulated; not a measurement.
{"formula": "Co7Ir3", "space_group": "C2/m", "property": "orbital make-up of the electronic states", "method": {"name": "r²SCAN, with Löwdin's projections of the states", "program": "our DFT code", "known_error": "In our tests on 61 crystals, our DFT code and VASP agreed within 0.05 eV on a centre and 1 point on a share nine times in ten, but another choice of orbitals often changes a share by 10 to 60% of itself, and typically moves a centre by 0.1 eV, or by 0.3 for an early metal's d and 0.7 for a metal's p."}, "notes": ["Our DFT code projects the states on free atoms' orbitals, made orthogonal by Löwdin's method, and our own script averages over energy, so counts and shares are approximate.", "A shell's centre is the mean energy of the middle 80% of its filled states, over all its element's atoms, and its marks are the means around their 10% and 90% points. Its count includes its share of the bonds, so a formally empty shell has one too.", "Energies are from the Fermi level, and states are counted down to −12 eV. A shell may have gaps between its marks, so its centre is a mean and needn't be a level. Weight in a distant band can pull a mark far out, and the centre too.", "Densities of states are of both spins, and are converged to about 5%, except beside narrow peaks and in dips. Those at the Fermi level are averaged over about 0.1 eV, so beside a steep edge they take in its tail.", "The rest of the states lies in shells that aren't named, such as most elements' outer s, or in no orbital, as between the atoms. Most metals' empty p shells aren't projected on, so their neighbours' counts and shares take in part of that weight.", "These states are calculated without spin–orbit coupling, which would split Ir 5d.", "The remaining notes are on the crystal's structure and ground state.", "r²SCAN puts the magnetic metals Cr, Fe and Co too low in energy beside many of their compounds, so one that has been made can seem unstable, most of all where that element is among its competing phases.", "The magnetic orders were compared without spin–orbit coupling, which is strong on Ir, and can change which is lowest.", "r²SCAN can give a metal moments that are too large, or that the real one lacks, and can choose the wrong order."], "structure": {"cell": {"a": 13.174, "b": 3.662, "c": 5.169, "beta": 101.87}, "sites": [["Co", "2a", 0, 0, 0], ["Co", "4i", 0.2002, 0, 0.597], ["Co", "4i", 0.4014, 0, 0.6988], ["Co", "4i", 0.4018, 0, 0.1978], ["Ir", "2c", 0, 0, 0.5], ["Ir", "4i", 0.1974, 0, 0.1063]], "relaxed_in": "r²SCAN", "starting_structure": "a calculated one from the Alexandria database"}, "values": {"filled_shells": {"Co 3d": {"electrons_per_atom": 7.7, "centre_eV": -2.99, "lower_mark_eV": -5.3, "upper_mark_eV": -0.9}, "Ir 5d": {"electrons_per_atom": 8.1, "centre_eV": -3.5, "lower_mark_eV": -6.0, "upper_mark_eV": -0.9}}, "states_at_the_fermi_level_per_eV_per_atom": 0.82, "mean_states_per_eV_per_atom_in_ranges_from_the_fermi_level": {"−1.5 to 0 eV": 1.17, "−0.3 to 0 eV": 0.8, "0 to 0.3 eV": 0.9, "0 to 1.5 eV": 1.1}, "shares_at_the_fermi_level_percent": {"Co 3d": 64, "Ir 5d": 26, "the rest": 10}, "states_at_the_fermi_level_per_eV_per_atom_of_its_element": {"Co 3d": 0.76, "Ir 5d": 0.71}}, "ground_state": {"method": "r²SCAN", "program": "our DFT code", "energy_above_hull_meV_per_atom": 37, "magnetic_order": "ferromagnetic"}, "notes_on_the_results": {"notes": ["Within 1.5 eV of the Fermi level the density of states, per eV and atom and averaged over about 0.1 eV, is highest (1.78) at −1.20 eV. Within 1.5 eV of the Fermi level it is lowest (0.79) at −0.15 eV."]}, "run_times": {"this_property": ["Our DFT code, r²SCAN single point with density of states (10 atoms, 700 k-points, 4,693-point k-mesh for the density of states, spin-polarised): 3.4 min on 16 vCPUs (AMD EPYC)."]}}